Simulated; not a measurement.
{"formula": "VNiAs", "space_group": "P-62m", "property": "electric field gradients and quadrupole couplings", "method": {"name": "r²SCAN", "program": "our DFT code", "known_error": "In our tests on 74 crystals, none a known magnet or with a U, 83 quadrupole couplings lay typically 10% from the measured ones, but small ones can be far off, and in four salts with nearly degenerate d orbitals Fe's Mössbauer splittings were mostly 1.6 to 3 times too large."}, "notes": ["The gradients are for atoms at rest. Vzz is the tensor's principal value of largest size. A coupling is the size of eQVzz/h, for the isotope's tabulated quadrupole moment Q (Stone, IAEA, INDC(NDS)-0833, 2021). A site's number counts its element's sites in the structure's order.", "The gradient at Ni is less sure than the known error says. In our repeats of gradients over 0.3 × 10²¹ V/m² that passed our other checks, our DFT code's and VASP's sizes differed by over a quarter at 17 of 48 sites of Ni and 12 of 44 of Ir, against 4% of all others.", "The remaining notes are on the crystal's structure and ground state.", "r²SCAN can give a metal moments that are too large, or that the real one lacks, and can choose the wrong order.", "r²SCAN's large moments on V made several metals' volumes over 5% too large in our tests."], "caution": "Some of these results are doubtful; see the notes after them.", "structure": {"cell": {"a": 6.084, "c": 3.717}, "sites": [["V", "3f", 0.4143, 0, 0], ["Ni", "3g", 0.7484, 0, 0.5], ["As", "1a", 0, 0, 0], ["As", "2d", "1/3", "2/3", 0.5]], "relaxed_in": "r²SCAN", "starting_structure": "a calculated one from the Open Quantum Materials Database"}, "values": {"sites": {"V": {"Vzz_1e21_V_per_m2": -2.28, "asymmetry": 0.2, "isotope": "51V", "quadrupole_coupling_size_MHz": 2.87, "highest_NQR_line_MHz": 0.611}, "Ni": {"Vzz_1e21_V_per_m2": 1.19, "asymmetry": 0.24, "isotope": "61Ni", "quadrupole_coupling_size_MHz": 4.68, "highest_NQR_line_MHz": 2.36}, "As1": {"Vzz_1e21_V_per_m2": 3.98, "asymmetry": 0.8, "Vzz_axis": "along c", "isotope": "75As", "quadrupole_coupling_size_MHz": 29.9, "highest_NQR_line_MHz": 16.5}, "As2": {"Vzz_1e21_V_per_m2": -2.49, "asymmetry": 0.67, "Vzz_axis": "along c", "isotope": "75As", "quadrupole_coupling_size_MHz": 18.7, "highest_NQR_line_MHz": 10.0}}}, "ground_state": {"method": "r²SCAN", "program": "our DFT code", "energy_above_hull_meV_per_atom": 11, "magnetic_order": "antiferromagnetic"}, "notes_on_the_results": {"notes": ["By Löwdin's projections, As1's p orbital along the axis of Vzz holds 1.33 electrons, and the two across it 1.34 each on average; As2's p orbital along the axis of Vzz holds 1.36 electrons, and the two across it 1.32 each on average. These counts move charge from anions to cations, so they compare only between sites with like neighbours, and to about 0.03 electron. In our tests an imbalance of under 0.2 electron followed the gradient poorly.", "At V and Ni, a coarser mesh of k-points may change the gradient by up to a quarter, or by 0.04 × 10²¹ V/m² where it is small.", "The gradients are those of the magnetic state, whose order, uneven filling of the orbitals or slight distortion can give a site a gradient or an asymmetry that the structure's symmetry forbids. Where it makes a site's atoms differ, the largest is given. Vzz runs from −2.28 to +1.08 at V and from +0.33 to +1.19 at Ni. An NQR line leaves out the hyperfine field of that order, which would split it.", "Where the asymmetry is near 1, Vzz's sign and axis say little.", "The remaining notes are on the crystal's structure and ground state.", "The crystal lies 11 meV per atom above another structure of this formula, one from the Materials Project in space group Pnma.", "A non-collinear magnetic order, of which none was calculated, is likely to be lower.", "In its magnetic order, a distortion shifts atoms by up to 0.03 Å, which is averaged out in the structure that is given."]}, "run_times": {"this_property": ["Our DFT code, r²SCAN single point with electric field gradients, 2 runs (18 atoms, spin-polarised): 99 s (384 k-points) and 3.2 min (864 k-points) on 16 vCPUs (AMD EPYC).", "Our DFT code, r²SCAN single point (18 atoms, 384 k-points, spin-polarised): 2.2 min on 16 vCPUs (AMD EPYC).", "Together these used 1.9 vCPU-hours."]}}